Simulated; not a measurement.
{"formula": "Sc3Co2", "space_group": "C2/m", "property": "electric field gradients and quadrupole couplings", "method": {"name": "r²SCAN", "program": "dft", "known_error": "In our tests on 74 crystals, none a known magnet or with a U, 83 quadrupole couplings lay typically 10% from the measured ones, but small ones can be far off, and in four salts with nearly degenerate d orbitals Fe's Mössbauer splittings were mostly 1.6 to 3 times too large."}, "notes": ["The gradients are for atoms at rest. Vzz is the tensor's principal value of largest size. A coupling is the size of eQVzz/h, for the isotope's tabulated quadrupole moment Q (Stone, IAEA, INDC(NDS)-0833, 2021). A site's number counts its element's sites in the structure's order.", "The gradients are those of the magnetic state, whose order, uneven filling of the orbitals or slight distortion can give a site a gradient or an asymmetry that the structure's symmetry forbids. Where it makes a site's atoms differ, the largest is given. An NQR line leaves out the hyperfine field of that order, which would split it.", "The remaining notes are on the crystal's structure and ground state.", "r²SCAN puts the magnetic metals Cr, Fe and Co too low in energy beside many of their compounds, so one that has been made can seem unstable, most of all where that element is among its competing phases.", "r²SCAN can give a metal moments that are too large, or that the real one lacks, and can choose the wrong order."], "caution": "Some of these results are doubtful; see the notes after them.", "structure": {"cell": {"a": 13.387, "b": 3.32, "c": 8.797, "beta": 112.29}, "sites": [["Sc", "4i", 0.1009, 0, 0.1933], ["Sc", "4i", 0.36, 0, 0.108], ["Sc", "4i", 0.3642, 0, 0.4705], ["Co", "4i", 0.0265, 0, 0.6551], ["Co", "4i", 0.2467, 0, 0.7765]], "relaxed_in": "r²SCAN", "starting_structure": "a calculated one, made by putting other elements into a structure from the Materials Project or the Crystallography Open Database and relaxing it with the learned potential PET-OMat"}, "values": {"sites": {"Sc1": {"Vzz_1e21_V_per_m2": -2.91, "asymmetry": 0.96, "Vzz_axis": "at 22° to its shortest bond (to Co)", "isotope": "45Sc", "quadrupole_coupling_size_MHz": 15.5, "highest_NQR_line_MHz": 2.99}, "Sc2": {"Vzz_1e21_V_per_m2": 1.51, "asymmetry": 0.16, "Vzz_axis": "at 40° to its shortest bond (to Co)", "isotope": "45Sc", "quadrupole_coupling_size_MHz": 8.06, "highest_NQR_line_MHz": 1.72}, "Sc3": {"Vzz_1e21_V_per_m2": 1.88, "asymmetry": 0.4, "Vzz_axis": "at 73° to its shortest bond (to Co)", "isotope": "45Sc", "quadrupole_coupling_size_MHz": 10.0, "highest_NQR_line_MHz": 2.11}, "Co1": {"Vzz_1e21_V_per_m2": -2.75, "asymmetry": 0.95, "isotope": "59Co", "quadrupole_coupling_size_MHz": 27.9, "highest_NQR_line_MHz": 5.41}, "Co2": {"Vzz_1e21_V_per_m2": 3.18, "asymmetry": 0.94, "isotope": "59Co", "quadrupole_coupling_size_MHz": 32.3, "highest_NQR_line_MHz": 6.26}}}, "ground_state": {"method": "r²SCAN", "program": "dft", "energy_above_hull_meV_per_atom": 105, "magnetic_order": "antiferromagnetic"}, "notes_on_the_results": {"notes": ["At Co1 and Co2, a coarser mesh of k-points may change the gradient by up to a quarter, or by 0.04 × 10²¹ V/m² where it is small.", "Where the asymmetry is near 1, Vzz's sign and axis say little."]}, "run_times": {"this_property": ["r²SCAN single point with electric field gradients, 2 runs (10 atoms, spin-polarised): 4.1 min (1,120 k-points) and 8.7 min (2,450 k-points) on 16 vCPUs (AMD EPYC)."]}}